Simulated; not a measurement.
{"property": "adsorption energy", "adsorbate": "TaF5", "adsorbate_name": "tantalum pentafluoride", "adsorbate_formula": "F5Ta", "surface": "bare monoclinic HfO₂(-111)", "series": ["Adsorption of compounds of Ta on bare monoclinic HfO₂(-111), changing the ligands", "Adsorption of TaF5 on bare oxides, changing the oxide", "Adsorption of TaF5 on monoclinic HfO₂(-111), changing how the surface is ended"], "definition": "The energy of the slab with one adsorbate, less those of the relaxed clean slab and the free adsorbate, so that a negative one means binding. It has no zero-point, thermal or spin–orbit term.", "method": "Plane-wave PAW DFT, with a dipole correction and Gaussian smearing of 0.01 eV, extrapolated to none. r²SCAN+rVV10 relaxed the slabs at a cutoff of 570 eV with the Γ point. rev-vdW-DF2, RPBE-D3, HSE06-D3 and ωB97M-V are self-consistent single points on those structures, at 510 eV (570 for ωB97M-V). D3 is the dftd3 library's, with zero damping for RPBE and Becke–Johnson damping for HSE06. The free adsorbate is in a box, at Γ. The DFT code's cutoffs are the middle of a smooth edge, and its single points have its search for lower electronic states. The slab's runs have no spin, and that with the adsorbate was tested for a magnetic state.", "slab": "The slab was cut from the bulk crystal, with 3 trilayers, of which the lowest is held. Its back is bare and relaxed. Its cell has 72 O and 36 Hf, and one adsorbate on one side, which is 0.76 per nm².", "search": "The learned potential PET-MAD with D3 and another learned potential proposed poses from 208 starts and 48 further moves. DFT took a few steps in 10 trials, and went on to relax 4. The search was for the whole molecule, and didn't look for its reactions, whose products may lie much lower. Starts were put in contact, so a barrier may lie between the gas and a structure here.", "known_errors": "Against 25 measured energies of small molecules on bare MgO, TiO₂ and ZnO, r²SCAN+rVV10 passed our check. It missed them by 0.12 eV on average (20% of their mean), always binding too strongly, and changes between like cases by 0.08 eV (23%). The other methods' errors in the energies were 9% in rev-vdW-DF2, 17% in RPBE-D3, 24% in HSE06-D3 and 19% in ωB97M-V. None of those adsorbates had F or Ta, so this case counts as unchecked. In 76 adsorptions of molecules on silicon and, less often, its oxide and nitride, mostly weak ones, the mean differences from our values corrected to CCSD(T) were 8% (0.05 eV) for r²SCAN+rVV10, 10% for rev-vdW-DF2, 12% for ωB97M-V, 15% for RPBE-D3 and 17% for HSE06-D3. In 70 random cases, two searches that were at least as thorough as this one differed by over 0.05 eV in five (by up to 1.2 eV, or about 50%), and in a sixth only one of them found a minimum with the molecule whole. So a lower structure is missed in a few per cent or more. In 25 cases, 1.3 to 2 times the area moved the energy by 0.02 eV on average (1%), and 0.19 at most. In 27 cases on nine crystalline faces, a slab half as thick again moved it by 0.01 eV on average (1%) and 0.08 at most, but on rutile TiO₂(110) the thickness moved it by up to 0.3 eV (12%).", "notes": ["The energies count from a single molecule, but its vapour can be largely dimers or larger clusters, from which it would bind less strongly."], "adsorption_energy_eV": {"r²SCAN+rVV10": -3.58, "rev-vdW-DF2": -3.01, "RPBE-D3": -2.62, "HSE06-D3": -3.58, "ωB97M-V": -3.67}, "agreement": "The 5 functionals agree on the sign. They span 1.05 eV, or 29% of r²SCAN+rVV10's value.", "lower_product_from_another_start": {"about": "So in r²SCAN+rVV10 the whole adsorbate is at best metastable. The barrier to this wasn't calculated and may be high, and other products may lie lower.", "binding": "It is split into F4Ta (bonded to the surface's Hf and O) and F (bonded to the surface's Hf). Within the adsorbate 1 Ta–F bond opened.", "energy_from_the_same_zero_eV": {"r²SCAN+rVV10": -4.12, "rev-vdW-DF2": -3.37, "RPBE-D3": -2.8, "HSE06-D3": -4.07, "ωB97M-V": -4.11}}, "log10_of_the_desorption_rate_per_s": {"about": "Only an estimate, which takes the binding energy for the barrier. Its prefactor of 1e16 per second is assumed, and could be off by two or three powers of ten. Each 0.1 eV of error in the energy is about another, and r²SCAN+rVV10 mostly binds too strongly, so the true rate is probably higher, and may lie outside the range. A reaction may come first.", "150 °C": {"r²SCAN+rVV10": -27, "range_over_the_functionals": [-28, -15]}, "300 °C": {"r²SCAN+rVV10": -15, "range_over_the_functionals": [-16, -7]}}, "in_r²SCAN+rVV10": {"geometry": {"about": "A bond here is a distance within 0.4 Å of the sum of two covalent radii, or 0.3 Å with H.", "binding": "Its Ta is bonded to 1 O of the surface; 2 of its F are each bonded to 1 Hf of the surface.", "bonds_to_the_surface": {"adsorbate Ta (which had bonds to 5 F) to surface O (which had bonds to 2 Hf)": {"ang": [1.9], "bond_index_ICOBI": [0.96]}, "adsorbate F (which had bonds to 1 Ta) to surface Hf (which had bonds to 6 O)": {"ang": [2.15, 2.16], "bond_index_ICOBI": [0.37, 0.37]}}, "height_of_its_lowest_F_over_the_outermost_O_ang": 0.71, "its_most_changed_bonds_free_and_adsorbed_ang": {"Ta–F": [[1.842, 2.072], [1.877, 2.071], [1.842, 1.87], [1.877, 1.852]]}, "largest_move_in_the_slab_but_for_H_ang": {"O": 0.35}, "shortest_distance_to_its_periodic_images_ang": 8.2}, "parts_of_the_energy_eV": {"straining_the_slab": 1.52, "straining_the_adsorbate": 2.17, "joining_the_two_in_those_shapes": -7.27}, "rVV10's_term_within_the_whole_eV": -0.42, "bader_charges_e": {"net_on_the_adsorbate's_atoms": -0.27, "at_its_closest_bonds_before_and_after": {"adsorbate Ta (which had bonds to 5 F)": [3.2, 3.21], "surface O (which had bonds to 2 Hf)": [-1.25, -1.27], "adsorbate F (which had bonds to 1 Ta)": [-0.63, -0.75], "surface Hf (which had bonds to 6 O)": [2.69, 2.76]}}, "dipole_of_the_free_adsorbate_debye": 0.01, "shift_of_the_vacuum_level_on_adsorption_eV": 0.66, "vibrations": {"about": "Harmonic and unscaled. The slab is fixed but for atoms bonded to the adsorbate (unless 6.5 or more times as heavy as their partner), so some modes are partly the slab's. The zero-point change is with all of it fixed. The adsorbed list has only modes with over 12% of their kinetic energy on the adsorbate, so it may lack the Ta–O stretching against the surface, in which mostly the slab's lighter atom moves. Modes against the surface are rough, and those under 100 cm⁻¹ aren't listed.", "free_per_cm": [738, 713, 711, 660, 649, 280, 279, 237, 204, 203, 104, 102], "adsorbed_per_cm": [804, 693, 668, 661, 485, 445, 413, 355, 348, 300, 271, 232, 205, 185, 175, 126, 118, 105], "change_of_zero_point_energy_on_adsorption_eV": 0.03}, "other_relaxed_structures": [{"binding": "Its Ta is bonded to 2 O of the surface; 3 of its F are each bonded to 1 Hf of the surface.", "closest_bonds": ["adsorbate Ta (which had bonds to 5 F) to surface O (which had bonds to 2 Hf), 1.97 Å", "adsorbate Ta (which had bonds to 5 F) to surface O (which had bonds to 3 Hf), 2.10 Å"], "energy_from_the_same_zero_eV": -3.54}], "structure": {"about": "In Å, from the slab's nearest atom, with z along the outward normal.", "cell_ang": [[11.87, 0.0, 0.0], [-4.945, 11.033, 0.0], [0.0, 0.0, 30.0]], "adsorbate": ["Ta 0.24 0.78 1.71", "F -1.72 1.17 1.19", "F 1.04 2.39 0.68", "F -0.14 2.11 2.96", "F -0.32 -0.65 2.75", "F 2.03 0.38 2.03"], "nearest_atoms_of_the_slab": ["O 0.00 0.00 0.00", "Hf -1.89 0.84 -0.94", "Hf 1.39 2.96 -1.37", "O -0.62 2.39 -1.30", "O -2.97 2.73 -0.55", "O 3.39 2.56 -0.69", "O 2.70 -1.03 -0.54", "O 0.27 4.74 -1.10", "O 1.83 0.99 -1.98", "O -2.97 -1.09 -0.58", "Hf 3.90 0.55 -1.20", "Hf 0.92 -0.98 -1.62", "Hf -1.74 4.22 -1.25", "O -3.60 0.88 -2.18", "O 2.58 4.54 -2.15"]}}, "orbital_levels_from_the_vacuum_eV": {"about": "A thin slab's edges differ from a thick crystal's, and may be those of either face. An empty level within 1.2 eV of the vacuum is left out.", "r²SCAN+rVV10": {"clean_slab_over_the_whole_zone": {"highest_filled": -6.84, "lowest_empty": -2.36}, "free_adsorbate": {"highest_filled": -10.66, "lowest_empty": -3.19}, "clean_slab_on_the_mesh": {"highest_filled": -6.86, "lowest_empty": -2.3}, "with_the_adsorbate_on_the_mesh": {"highest_filled": -7.52, "lowest_empty": -3.35, "shares_of_those_on_the_adsorbate": [0.0, 0.95]}}, "HSE06": {"clean_slab_over_the_whole_zone": {"highest_filled": -7.52, "lowest_empty": -1.91}, "free_adsorbate": {"highest_filled": -11.84, "lowest_empty": -2.84}, "with_the_adsorbate_on_the_mesh": {"highest_filled": -8.24, "lowest_empty": -2.92, "shares_of_those_on_the_adsorbate": [0.0, 0.94]}}}, "runs_below": "They are those on the slab with its adsorbate, and any that ran out of memory. The references' had like inputs, and are left out with their warnings. The first steps were stopped after six on purpose, which the DFT code can call a failure.", "run_times": ["relaxations with a learned potential, and not DFT (114 atoms): 31 s on one shared H100.", "search for poses with the learned potential PET-MAD-S 1.6.0 and D3 (114 atoms): 961 s on 16 vCPUs (AMD EPYC).", "r²SCAN+rVV10 first steps from several poses in the DFT code, 3 runs (114 atoms): 171 to 807 s each on 8 vCPUs (AMD EPYC, Intel Xeon).", "r²SCAN+rVV10 relaxation, 2 runs (114 atoms): 61 to 393 s each on 8 vCPUs (Intel Xeon).", "r²SCAN+rVV10 forces at displaced structures, for vibrations, in the DFT code (114 atoms): 3,166 s on 8 vCPUs (Intel Xeon).", "r²SCAN+rVV10 single point, 3 runs (114 atoms): 457 to 789 s each on 8 vCPUs (Intel Xeon).", "rev-vdW-DF2 and RPBE single points, 2 runs (114 atoms): 59 to 61 s each on 8 vCPUs (AMD EPYC).", "HSE06 single point, 2 runs (114 atoms): 1,063 to 1,374 s each on 8 vCPUs (Intel Xeon).", "run in the DFT code that needed more memory, 2 runs: 2,013 to 2,442 s each on 8 vCPUs (Intel Xeon).", "ωB97M-V single point, 2 runs (114 atoms): 1,533 to 1,636 s each on 16 vCPUs (AMD EPYC)."]}